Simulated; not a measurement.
{"formula": "K2BaCeBr8", "space_group": "Pmmm", "property": "spin–orbit splittings at the band edges", "method": {"name": "r²SCAN with spin–orbit coupling", "program": "dft", "known_error": "In our tests on 11 semiconductors with no atom heavier than tellurium, r²SCAN's split-off energies were typically 5% under the measured ones (in Carrier and Wei, arXiv:cond-mat/0403409), while its gaps are usually too narrow, and its spin splittings have had only one test against measurement (Sakano et al., arXiv:1205.3005)."}, "notes": ["The bands, and so the gap, were made self-consistent with spin–orbit coupling, with no atom moved.", "The crystal has an inversion, which with time reversal keeps every level twofold, so no band's spins are split.", "Coordinates of k are in the reciprocal axes of the conventional cell.", "The remaining notes are on the crystal's structure and ground state.", "r²SCAN leaves the 4f electron of trivalent Ce at the Fermi level, which can make an insulator a metal. A partly filled 4f shell has several states in r²SCAN, and a calculation can end in one that is up to 0.1 eV per atom above the lowest."], "caution": "The crystal's structure or ground state is in some doubt; see the notes after the results.", "values": {"r²SCAN_gap_without_the_coupling_eV": 0.34, "r²SCAN_gap_with_the_coupling_eV": 0.28, "valence_top_at": "zone-boundary point k = (0.5, 0, 0)", "conduction_bottom_at": "zone-boundary point k = (0.5, 0.5, 0.5)", "valence_spin_splitting_meV": 0, "valence_spin_splitting_coefficient_α_eV_Å": 0, "conduction_spin_splitting_meV": 0, "conduction_spin_splitting_coefficient_α_eV_Å": 0}, "structure": {"cell": {"a": 5.21, "b": 7.688, "c": 10.365}, "sites": [["K", "2q", 0, 0, 0.2505], ["Ba", "1f", 0.5, 0.5, 0], ["Ce", "1h", 0.5, 0.5, 0.5], ["Br", "2m", 0, 0.2501, 0], ["Br", "2n", 0, 0.2866, 0.5], ["Br", "4v", 0.5, 0.2689, 0.2806]], "relaxed_in": "r²SCAN+rVV10", "starting_structure": "a calculated one from the Alexandria database"}, "ground_state": {"method": "r²SCAN+rVV10", "program": "dft", "energy_above_hull_meV_per_atom": 77, "magnetic_order": "none"}, "notes_on_the_results": {"notes": ["Without the coupling, the valence edge at the zone-boundary point k = (0.5, 0, 0) has three levels within 289 meV. With it, the second pair of levels there lies 201 meV lower than the first, and the third 341 meV lower. The closest fit to one threefold level has a split-off energy of 161 meV. That doesn't count as a value, since the fit misses one of the levels by 23 meV.", "Without the coupling, the conduction edge at the zone-boundary point k = (0.5, 0, 0) has three levels within 107 meV. With it, the second pair of levels there lies 87 meV higher than the first, and the third 261 meV higher. The closest fit to one threefold level has a split-off energy of 203 meV, with the reverse of the coupling's sign in p orbitals. That doesn't count as a value, since they may be unrelated f levels of Ce.", "The remaining notes are on the crystal's structure and ground state.", "The crystal's relaxation began in space group P2/m with 12 atoms in the primitive cell, and ended within 0.03 Å of the higher symmetry of space group Pmmm.", "In r²SCAN+rVV10, a gap as narrow as this crystal's is often half the real one, or less.", "Its Ce comes out tetravalent, with no moment, which is doubtful in a compound without N, O, F or Cl: in our tests Ce was trivalent in all 30 such compounds that had a gap and a measured structure, though most of their formulas ask for that. So the real crystal, if it exists, may have moments on Ce, and then a narrower gap or none, whatever the method's usual error."]}, "run_times": {"this_property": ["r²SCAN single point, 2 runs (12 atoms): 15 s (24 k-points) and 43 s (96 k-points) on 4 vCPUs (Intel Xeon).", "r²SCAN single point with band energies (12 atoms, 48 k-points, bands at 123 k-points): 14 s on 16 vCPUs (Intel Xeon).", "r²SCAN single point with band energies, 2 runs (12 atoms, 48 k-points): 21 s (bands at 22 k-points) and 23 s (bands at 15 k-points) on 4 vCPUs (Intel Xeon).", "r²SCAN+SOC single point with band energies (12 atoms, 40 k-points, with a search for the band edges over many further k-points): 35 s on 16 vCPUs (Intel Xeon).", "Together these used 20 vCPU-minutes."]}}